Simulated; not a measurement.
{"formula": "Zn2FeV3O8", "space_group": "R-3m", "property": "orbital make-up of the electronic states", "method": {"name": "r²SCAN+U (U = 2.5 eV on Fe and 1 eV on V), with Löwdin's projections of the states", "program": "our DFT code", "known_error": "In our tests on eleven compounds of Cr to Ni, VASP's U, which acts on other orbitals than our DFT code's, gave the d states 1 to 9 points more of the valence edge, in one made the lowest empty state another band's, and moved the d states' centre up by up to 0.4 eV and the anion's p down by up to 0.6 in the five where those were compared, while another choice of orbitals often changes a share by 10 to 60% of itself."}, "notes": ["Our DFT code projects the states on free atoms' orbitals, made orthogonal by Löwdin's method, and our own script averages over energy, so counts and shares are approximate.", "A shell's centre is the mean energy of the middle 80% of its filled states, over all its element's atoms, and its marks are the means around their 10% and 90% points. Its count includes its share of the bonds, so a formally empty shell has one too.", "What a shell has below the lowest energy that is counted, as in the 2s bands of N, O and F, is left out, so its count can be short.", "In our tests against measurement (in arXiv:1505.05245 and arXiv:2007.11150), r²SCAN put the d states of Zn and Cd 1.6 to 3.2 eV too high.", "Energies are from the valence-band top, and states are counted down to −12 eV, or −17 for Zn 3d. A shell may have gaps between its marks, so its centre is a mean and needn't be a level. Weight in a distant band can pull a mark far out, and the centre too.", "The U lowers the filled states of the shell that it acts on and raises the empty ones, so these figures depend on its size.", "The shares of the highest filled and the lowest empty state are means over any states that are degenerate with them. Those within 0.3 eV can differ, since a flatter band nearby can outweigh that state.", "The rest of the states lies in shells that aren't named, such as most elements' outer s, or in no orbital, as between the atoms. Most metals' empty p shells aren't projected on, so their neighbours' counts and shares take in part of that weight.", "The remaining notes are on the crystal's structure and ground state.", "In our tests on oxides, the gap in r²SCAN with a U missed measured ones by 0.5 eV on average, and was about as often too wide as too narrow.", "r²SCAN+U can choose the wrong magnetic order, or give one to a crystal that really has none."], "caution": "The crystal's structure or ground state is in some doubt; see the notes after the results.", "values": {"filled_shells": {"Zn 3d": {"electrons_per_atom": 9.9, "centre_eV": -6.16, "lower_mark_eV": -7.1, "upper_mark_eV": -3.9}, "Fe 3d": {"electrons_per_atom": 5.7, "centre_eV": -6.92, "lower_mark_eV": -8.3, "upper_mark_eV": -2.9}, "V 3d": {"electrons_per_atom": 3.1, "centre_eV": -2.69, "lower_mark_eV": -6.5, "upper_mark_eV": -0.4}, "O 2p": {"electrons_per_atom": 5.2, "centre_eV": -4.72, "lower_mark_eV": -7.1, "upper_mark_eV": -2.6}}, "shares_within_0.3_eV_of_the_valence_band_top_percent": {"V 3d": 68, "O 2p": 26, "Fe 3d": 2, "Zn 3d": 1, "the rest": 3}, "shares_within_0.3_eV_of_the_conduction_band_bottom_percent": {"V 3d": 77, "O 2p": 11, "Fe 3d": 10, "the rest": 2}, "shares_of_the_highest_filled_state_percent": {"V 3d": 67, "O 2p": 29, "Fe 3d": 1, "the rest": 3}, "shares_of_the_lowest_empty_state_percent": {"V 3d": 75, "Fe 3d": 11, "O 2p": 10, "the rest": 4}, "other_spins_edge_below_the_valence_band_top_eV": 1.34, "other_spins_edge_above_the_conduction_band_bottom_eV": 0.91, "top_and_bottom_have_opposite_spins": false}, "structure": {"cell": {"a": 5.951, "c": 14.595}, "sites": [["Zn", "6c", 0, 0, 0.3758], ["Fe", "3a", 0, 0, 0], ["V", "9d", 0.5, 0, 0.5], ["O", "6c", 0, 0, 0.2387], ["O", "18h", 0.1539, 0.8461, 0.0867]], "relaxed_in": "r²SCAN+U (U = 2.5 eV on Fe and 1 eV on V)", "starting_structure": "a guess, made by putting other elements into another crystal's structure, and relaxing or resizing it with learned potentials"}, "ground_state": {"method": "r²SCAN+U", "program": "our DFT code", "energy_above_hull_meV_per_atom": 1, "magnetic_order": "ferrimagnetic"}, "notes_on_the_results": {"notes": ["The remaining notes are on the crystal's structure and ground state.", "The electrons with a U may settle in several states, and this is the lowest that a search found in this cell."]}, "run_times": {"this_property": ["Our DFT code, r²SCAN+U single point with density of states (14 atoms, 6×6×6 k-mesh, 12×12×12 k-mesh for the density of states, spin-polarised): 35 s on 16 vCPUs (AMD EPYC)."]}}